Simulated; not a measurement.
{"series": "Core levels after adsorption of ClF3 on hydroxylated amorphous oxides", "what_changes": "the oxide", "about": "These values are gathered from the members' own records, and the series may have further members that aren't given here. A pair of members is compared in the methods that have both. The methods disagree on it if two put it in opposite orders, each by more than any stated margin, and it's otherwise too close to tell if one is within that margin. Signs are counted likewise. A percentage is null where the mean size is within the margin. Agreement between methods doesn't show that they're right.", "quantities": [{"quantity": "F 1s binding energy from the clean face's vacuum level, in eV", "methods_and_checks": ["Plane-wave PAW DFT in VASP 6.6.1, as the difference of total energies with and without a core hole, corrected on a surface for the hole's periodic images. Each functional takes the same structure, which r²SCAN+rVV10 in our DFT code relaxed, mostly from a learned potential's proposal. Each element's binding energies are tied to one measured line, so the functionals' agreement on their size shows little, and it's their changes between members that test them. The runs have a frozen core, and on our test molecules r²SCAN's 2p shifts of Al, Si, P and S were on average 6 to 7% larger than all-electron PySCF's, by up to 0.6 eV, and some metals' were off by as large a share or more. A small shift whose initial- and final-state parts nearly cancel can be off by a larger one. A member with unlike atoms of an element gives the sort that its note names. Unless the quantity names an element, that atom can be of another element from one member to the next, as the one that binds comes first. Outside metals each face has its own zero, its vacuum level, so a change of binding energy between faces includes that of their potentials, and spectra wouldn't show it as it stands. Members can differ in their site and coverage, and their own records have the known errors."], "members": [{"member": "amorphous Al₂O₃ with 7.2 OH per nm²", "note": "1s of F in ClF3, bonded to Cl, and to Al of the surface; its sort is unchecked against measurements", "r²SCAN": 689.8, "HSE06": 689.65, "PBEsol": 689.8}, {"member": "amorphous SiO₂ with 4.1 OH per nm²", "note": "1s of F in ClF3 (which has no bond to the surface), bonded to Cl; the mean of 2 at 690.96 and 1 at 693.16 in r²SCAN; its own record has a doubt; its sort is unchecked against measurements. At least one line's energy was slow to settle, probably as electrons drifted into a level that the hole pulls down, so every functional's value may include some or all of that transfer. At least one line's values, but for PBEsol's, are from a second start, which stops sooner, with less transfer of electrons, and where a transfer is real the first may be the better.", "PBEsol": 691.62}, {"member": "amorphous InGaZnO₄ with 6.9 OH per nm²", "note": "1s of F in ClF3 (which has no bond to the surface), bonded to Cl; the mean of 1 at 689.89 and 2 at 690.51 in r²SCAN; its own record has a doubt; its sort is unchecked against measurements. At least one line's energy was slow to settle, probably as electrons drifted into a level that the hole pulls down, so every functional's value may include some or all of that transfer. At least one line's values, but for PBEsol's, are from a second start, which stops sooner, with less transfer of electrons, and where a transfer is real the first may be the better.", "HSE06": 690.32, "PBEsol": 690.2}, {"member": "amorphous HfO₂ with 6.7 OH per nm²", "note": "1s of F in ClF3, bonded to Cl, and to Hf of the surface; its own record has a doubt; its sort is unchecked against measurements. Its energy was slow to settle, probably as electrons drifted into a level that the hole pulls down, so every functional's value may include some or all of that transfer.", "r²SCAN": 689.05, "HSE06": 689.0, "PBEsol": 689.08}]}, {"quantity": "shift from free ClF3's F bonded to Cl, in eV", "methods_and_checks": ["Plane-wave PAW DFT in VASP 6.6.1, as the difference of total energies with and without a core hole, corrected on a surface for the hole's periodic images. Each functional takes the same structure, which r²SCAN+rVV10 in our DFT code relaxed, mostly from a learned potential's proposal. Each element's binding energies are tied to one measured line, so the functionals' agreement on their size shows little, and it's their changes between members that test them. The runs have a frozen core, and on our test molecules r²SCAN's 2p shifts of Al, Si, P and S were on average 6 to 7% larger than all-electron PySCF's, by up to 0.6 eV, and some metals' were off by as large a share or more. A small shift whose initial- and final-state parts nearly cancel can be off by a larger one. A member with unlike atoms of an element gives the sort that its note names. Unless the quantity names an element, that atom can be of another element from one member to the next, as the one that binds comes first. Outside metals each face has its own zero, its vacuum level, so a change of binding energy between faces includes that of their potentials, and spectra wouldn't show it as it stands. Members can differ in their site and coverage, and their own records have the known errors."], "members": [{"member": "amorphous Al₂O₃ with 7.2 OH per nm²", "note": "1s of F in ClF3, bonded to Cl, and to Al of the surface; counted from free ClF3's F bonded to Cl (the one at 692.36 eV in r²SCAN, 1.71 Å from its heavy neighbour); its sort is unchecked against measurements", "r²SCAN": -2.55, "HSE06": -2.58, "PBEsol": -2.64}, {"member": "amorphous SiO₂ with 4.1 OH per nm²", "note": "1s of F in ClF3 (which has no bond to the surface), bonded to Cl; the mean of 2 at -1.39 and 1 at -1.61 in r²SCAN; counted from free ClF3's F bonded to Cl (the mean of 2 such atoms, at 692.35 eV in r²SCAN) and free ClF3's F bonded to Cl (the one at 694.77 eV in r²SCAN, 1.61 Å from its heavy neighbour); its own record has a doubt; its sort is unchecked against measurements. At least one line's energy was slow to settle, probably as electrons drifted into a level that the hole pulls down, so every functional's value may include some or all of that transfer. At least one line's values, but for PBEsol's, are from a second start, which stops sooner, with less transfer of electrons, and where a transfer is real the first may be the better.", "HSE06": -1.41}, {"member": "amorphous InGaZnO₄ with 6.9 OH per nm²", "note": "1s of F in ClF3 (which has no bond to the surface), bonded to Cl; the mean of 1 at -2.47 and 2 at -3.05 in r²SCAN; counted from free ClF3's F bonded to Cl (the one at 692.35 eV in r²SCAN, 1.71 Å from its heavy neighbour) and free ClF3's F bonded to Cl (the mean of 2 such atoms, at 693.56 eV in r²SCAN, which lie from 692.36 to 694.77); its own record has a doubt; its sort is unchecked against measurements. At least one line's energy was slow to settle, probably as electrons drifted into a level that the hole pulls down, so every functional's value may include some or all of that transfer. At least one line's values, but for PBEsol's, are from a second start, which stops sooner, with less transfer of electrons, and where a transfer is real the first may be the better.", "HSE06": -2.79, "PBEsol": -2.97}, {"member": "amorphous HfO₂ with 6.7 OH per nm²", "note": "1s of F in ClF3, bonded to Cl, and to Hf of the surface; counted from free ClF3's F bonded to Cl (the one at 692.36 eV in r²SCAN, 1.71 Å from its heavy neighbour); its own record has a doubt; its sort is unchecked against measurements. Its energy was slow to settle, probably as electrons drifted into a level that the hole pulls down, so every functional's value may include some or all of that transfer.", "r²SCAN": -3.3, "HSE06": -3.24, "PBEsol": -3.36}]}, {"quantity": "Cl 2p3/2 binding energy from the clean face's vacuum level, in eV", "methods_and_checks": ["Plane-wave PAW DFT in VASP 6.6.1, as the difference of total energies with and without a core hole, corrected on a surface for the hole's periodic images. Each functional takes the same structure, which r²SCAN+rVV10 in our DFT code relaxed, mostly from a learned potential's proposal. Each element's binding energies are tied to one measured line, so the functionals' agreement on their size shows little, and it's their changes between members that test them. The runs have a frozen core, and on our test molecules r²SCAN's 2p shifts of Al, Si, P and S were on average 6 to 7% larger than all-electron PySCF's, by up to 0.6 eV, and some metals' were off by as large a share or more. A small shift whose initial- and final-state parts nearly cancel can be off by a larger one. A member with unlike atoms of an element gives the sort that its note names. Unless the quantity names an element, that atom can be of another element from one member to the next, as the one that binds comes first. Outside metals each face has its own zero, its vacuum level, so a change of binding energy between faces includes that of their potentials, and spectra wouldn't show it as it stands. Members can differ in their site and coverage, and their own records have the known errors."], "members": [{"member": "amorphous Al₂O₃ with 7.2 OH per nm²", "note": "2p3/2 of Cl in ClF3, bonded to 3 F; its own record has a doubt; its sort is unchecked against measurements. Its energy was slow to settle, probably as electrons drifted into a level that the hole pulls down, so every functional's value may include some or all of that transfer. Its values, but for PBEsol's, are from a second start, which stops sooner, with less transfer of electrons, and where a transfer is real the first may be the better.", "HSE06": 210.15, "PBEsol": 209.1}, {"member": "amorphous SiO₂ with 4.1 OH per nm²", "note": "2p3/2 of Cl in ClF3 (which has no bond to the surface), bonded to 3 F; its own record has a doubt; its sort is unchecked against measurements. Its energy was slow to settle, probably as electrons drifted into a level that the hole pulls down, so every functional's value may include some or all of that transfer. Its values, but for PBEsol's, are from a second start, which stops sooner, with less transfer of electrons, and where a transfer is real the first may be the better.", "HSE06": 211.77, "PBEsol": 210.88}, {"member": "amorphous HfO₂ with 6.7 OH per nm²", "note": "2p3/2 of Cl in ClF3, bonded to 3 F, and to O of the surface; its own record has a doubt; its sort is unchecked against measurements. Its energy was slow to settle, probably as electrons drifted into a level that the hole pulls down, so every functional's value may include some or all of that transfer. Its values, but for PBEsol's, are from a second start, which stops sooner, with less transfer of electrons, and where a transfer is real the first may be the better.", "r²SCAN": 208.09, "HSE06": 208.68, "PBEsol": 207.84}]}, {"quantity": "shift from free ClF3's Cl bonded to 3 F, in eV", "methods_and_checks": ["Plane-wave PAW DFT in VASP 6.6.1, as the difference of total energies with and without a core hole, corrected on a surface for the hole's periodic images. Each functional takes the same structure, which r²SCAN+rVV10 in our DFT code relaxed, mostly from a learned potential's proposal. Each element's binding energies are tied to one measured line, so the functionals' agreement on their size shows little, and it's their changes between members that test them. The runs have a frozen core, and on our test molecules r²SCAN's 2p shifts of Al, Si, P and S were on average 6 to 7% larger than all-electron PySCF's, by up to 0.6 eV, and some metals' were off by as large a share or more. A small shift whose initial- and final-state parts nearly cancel can be off by a larger one. A member with unlike atoms of an element gives the sort that its note names. Unless the quantity names an element, that atom can be of another element from one member to the next, as the one that binds comes first. Outside metals each face has its own zero, its vacuum level, so a change of binding energy between faces includes that of their potentials, and spectra wouldn't show it as it stands. Members can differ in their site and coverage, and their own records have the known errors."], "members": [{"member": "amorphous Al₂O₃ with 7.2 OH per nm²", "note": "2p3/2 of Cl in ClF3, bonded to 3 F; counted from free ClF3's Cl bonded to 3 F; its own record has a doubt; its sort is unchecked against measurements. Its energy was slow to settle, probably as electrons drifted into a level that the hole pulls down, so every functional's value may include some or all of that transfer. Its values, but for PBEsol's, are from a second start, which stops sooner, with less transfer of electrons, and where a transfer is real the first may be the better.", "HSE06": -2.96, "PBEsol": -3.47}, {"member": "amorphous SiO₂ with 4.1 OH per nm²", "note": "2p3/2 of Cl in ClF3 (which has no bond to the surface), bonded to 3 F; counted from free ClF3's Cl bonded to 3 F; its own record has a doubt; its sort is unchecked against measurements. Its energy was slow to settle, probably as electrons drifted into a level that the hole pulls down, so every functional's value may include some or all of that transfer. Its values, but for PBEsol's, are from a second start, which stops sooner, with less transfer of electrons, and where a transfer is real the first may be the better.", "HSE06": -1.35, "PBEsol": -1.7}, {"member": "amorphous HfO₂ with 6.7 OH per nm²", "note": "2p3/2 of Cl in ClF3, bonded to 3 F, and to O of the surface; counted from free ClF3's Cl bonded to 3 F; its own record has a doubt; its sort is unchecked against measurements. Its energy was slow to settle, probably as electrons drifted into a level that the hole pulls down, so every functional's value may include some or all of that transfer. Its values, but for PBEsol's, are from a second start, which stops sooner, with less transfer of electrons, and where a transfer is real the first may be the better.", "r²SCAN": -4.7, "HSE06": -4.44, "PBEsol": -4.73}]}, {"quantity": "shift from the substrate's own line, of a surface atom that the species has changed, in eV", "methods_and_checks": ["Plane-wave PAW DFT in VASP 6.6.1, as the difference of total energies with and without a core hole, corrected on a surface for the hole's periodic images. Each functional takes the same structure, which r²SCAN+rVV10 in our DFT code relaxed, mostly from a learned potential's proposal. Each element's binding energies are tied to one measured line, so the functionals' agreement on their size shows little, and it's their changes between members that test them. The runs have a frozen core, and on our test molecules r²SCAN's 2p shifts of Al, Si, P and S were on average 6 to 7% larger than all-electron PySCF's, by up to 0.6 eV, and some metals' were off by as large a share or more. A small shift whose initial- and final-state parts nearly cancel can be off by a larger one. A member with unlike atoms of an element gives the sort that its note names. Unless the quantity names an element, that atom can be of another element from one member to the next, as the one that binds comes first. Outside metals each face has its own zero, its vacuum level, so a change of binding energy between faces includes that of their potentials, and spectra wouldn't show it as it stands. Members can differ in their site and coverage, and their own records have the known errors."], "members": [{"member": "amorphous Al₂O₃ with 7.2 OH per nm²", "note": "2p3/2 of surface Al bonded to 5 O, and to F of the species; its sort is unchecked against measurements", "r²SCAN": 0.1, "HSE06": 0.09, "PBEsol": 0.09}, {"member": "amorphous HfO₂ with 6.7 OH per nm²", "note": "4f7/2 of surface Hf bonded to 7 O, and to F of the species; its sort is unchecked against measurements", "r²SCAN": 0.57, "HSE06": 0.6, "PBEsol": 0.53}], "agreement": {"margin": 0.1, "all methods": {"on_each_member's_sign": {"agree": 1, "disagree": 0, "too_close_to_tell": 1}, "on_each_pair's_order": {"agree": 1, "disagree": 0}}, "HSE06 against r²SCAN": {"on_each_member's_sign": {"agree": 1, "disagree": 0, "too_close_to_tell": 1}, "on_each_pair's_order": {"agree": 1, "disagree": 0}, "mean_difference": 0.01, "mean_absolute_difference_as_percent_of_the_mean_size": 6.0, "mean_absolute_difference_in_changes_between_members_as_percent_of_their_mean_size": 8.5}, "PBEsol against r²SCAN": {"on_each_member's_sign": {"agree": 1, "disagree": 0, "too_close_to_tell": 1}, "on_each_pair's_order": {"agree": 1, "disagree": 0}, "mean_difference": -0.025, "mean_absolute_difference_as_percent_of_the_mean_size": 7.5, "mean_absolute_difference_in_changes_between_members_as_percent_of_their_mean_size": 6.4}}}]}